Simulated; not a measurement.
{"what": "Modifying a surface, as before an etch: added Cl, on bare Ge(111), with adatoms and rest atoms (2×2)", "coverage": "24 Cl atoms in the cell, which is 14.4 per nm², or 2 for each (1×1) cell of the unreconstructed face", "series": "The coverage changes, through 2, 4, 6, 8, 12, 16, 18 and 24 in the cell.", "method": "Plane-wave PAW DFT in our DFT code, with a smooth cutoff centred on 570 eV, a Γ-centred 3×3 mesh, a dipole correction, and Gaussian smearing of 0.02 eV, extrapolated to zero. Slabs and gases were relaxed in r²SCAN+rVV10. RPBE, rev-vdW-DF2 and HSE06 are single points on the r²SCAN+rVV10 structures and lattice, and of those only rev-vdW-DF2 has dispersion. The cell keeps the untreated lattice, so a modified layer can be strained. Energies have no zero-point, thermal or spin–orbit terms, and none is a barrier. Each slab's energy had a search for lower electronic states, spin-polarised ones included (a lighter one in HSE06). Each gas is the lowest of a few shapes, in each functional's own lowest spin, which needn't be the measured ground state.", "starting_surface": "Ge₇₅H₁₂, over 166.3 Å². The slab was cut from the bulk crystal, with 3 bilayers, adatoms on T4 sites and an H-capped back. The lowest bilayer and its H are held. The (2×2) pattern is a model of the real face's larger c(2×8) reconstruction.", "search": "Basin hopping with short anneals, on the learned potentials PET-MAD-XS and PET-MAD-S (1.6), which have no spin, tried 17,552 structures, with the added atoms on the surface, in its bonds and beneath it. From the lowest, 400 more were tried on another learned potential. In at least one round the lowest there didn't count, as part of its layer had come off or stood too high. The lowest structures on like materials and at a neighbouring coverage (after a further search) were also tried here, first on a learned potential. The surface's own atoms could move, but none was added or lost. A structure didn't count if a molecule had come off, if two like added atoms had bonded, if one lay among the held atoms, or if it stood over 6 Å above the starting top. DFT calculated 20 of them and relaxed 13, with PET-MAD-S choosing the optimiser's steps. The lowest in this cell needn't be the real surface's form, nor one that it can reach.", "known_errors": "This kind's check against measurements passed for structures, and missed for energies and levels. In r²SCAN+rVV10, 25 bond lengths of adatoms on metals, Si and Ge were off by a mean 1.3% (0.03 Å), and the commonest site was right in all 30 layers, though for I on Ni(100) the lowest structure was a rebuilt one, and not the measured overlayer. It overbound H, O, Cl and I on metals by a mean 12% of the bond to the free atom (0.41 eV in 14 cases, against a mark of 8%), and by 28% in the four with a halogen. On those 14, rev-vdW-DF2 erred by 12% and RPBE by 5%. They take the lowest calculated coverage, which can be below the measured one. In r²SCAN+rVV10, eight changes of a work function, ionisation energy or electron affinity were off by a mean 38% (0.51 eV, against a mark of 25%), and 11 of 12 measured signs were right. The largest error was 87% (2.6 eV), for O on diamond, where the search found a rebuilt layer that the real surface needn't have. No binding energy was checked on a semiconductor. Against nine measured enthalpies of reactions among main-group gases, the bare electronic energies were off by a mean 2% (0.16 eV) in r²SCAN+rVV10, 8% in RPBE, 5% in rev-vdW-DF2 and 2% in HSE06. Against four of tungsten's fluorides, which also lack spin–orbit coupling, r²SCAN+rVV10 overbound by a mean 7% (0.9 eV). Removal energies haven't been checked against measurements, and aren't etch rates. They can jump by several eV between coverages, with how well the hole heals. Of about 1,600 whose remaining atoms another calculation also reached, a fifth were over 10% lower with the rest in its lowest known form. RPBE's removal energies can be far below the others'. In one test each on Si, TiN and HfO₂, relaxing the slabs in RPBE at its own volume raised them by 1, 5 and 19% (up to 0.65 eV), which closed under a fifth of that difference. A second search, twice as hard and from another seed, ended over 0.05 eV a cell above or below the first in 3 of 78 plain overlayers, and in 33 of 76 rebuilt layers. Those 33 differed by a median 3% of the mean reaction energy (0.04 eV), and four by over 10%. On the same structures and one k-point, VASP differed from our DFT code by a mean 0.7% in both 173 reaction energies (0.01 eV) and 100 removal energies (0.03 eV). Lower structures can still have been missed. A rebuilt layer's shift of levels depends on the structure that its search ended in, which all the methods share. In 76 such layers a second search moved it by a mean 22% (0.24 eV) in r²SCAN+rVV10, and by up to 2 eV, with a change of sign. It moved 78 plain overlayers' shifts by a mean 4%, and seven of those by 0.05 to 0.5 eV.", "lowest_structure_in_r²SCAN+rVV10": "Back bonds broken in the cell: 14. Added atoms that lie beneath a neighbour: 0. Atoms other than H, N, O, S and halogens that lie over 1.2 Å from the starting places that they best match: 7 Ge (up to 5.6 Å; 3 lifted by over 1.5 Å, and at most 4.8). New bonds among the surface's own atoms: 2 Ge–Ge.", "reaction_energies_eV (negative is downhill)": [{"reaction": "1/2 Cl₂(g) → Cl(surface)", "mean_from_the_starting_surface": {"r²SCAN+rVV10": -1.67, "RPBE": -1.2, "rev-vdW-DF2": -1.5, "HSE06": -1.44}, "methods_on_its_sign": "they agree", "mean_from_18_to_24_in_the_cell": {"r²SCAN+rVV10": -0.87, "RPBE": -0.46, "rev-vdW-DF2": -0.9, "HSE06": -0.56}}, {"reaction": "Cl(g) → Cl(surface)", "mean_from_the_starting_surface": {"r²SCAN+rVV10": -2.98, "RPBE": -2.49, "rev-vdW-DF2": -2.91, "HSE06": -2.75}, "methods_on_its_sign": "they agree"}, {"reaction": "HCl(g) → Cl(surface) + 1/2 H₂(g)", "mean_from_the_starting_surface": {"r²SCAN+rVV10": -0.71, "RPBE": -0.29, "rev-vdW-DF2": -0.64, "HSE06": -0.46}, "methods_on_its_sign": "they agree"}], "taking_off_an_atom": {"about": "The energy to take one atom of the surface into the gas, alone or with ligands from within 5 Å. PET-MAD-S ranked up to 12 unlike atoms that have enough within that reach, mostly with only their own and the nearest others, and DFT relaxed what the easiest of those left behind. That had no further search, so each value is an upper bound on its reaction's energy in this cell. A lone atom was taken from a modified site. Bonds and moves are net changes, since a like atom can drop into the hole. Only these products were tried.", "from_this_surface": [{"leaves_as": "GeCl₃(g)", "its_unpaired_electrons_in_r²SCAN+rVV10": 1, "energy_eV": {"r²SCAN+rVV10": 1.23, "RPBE": -0.63, "rev-vdW-DF2": 1.08, "HSE06": 0.29}, "methods_on_the_sign": "they disagree, though the two with dispersion agree", "bonds_cut": {"Ge–Ge": 1}, "net_bonds_gained_by_the_rest": {"Ge–Cl": 1}, "its_ligands": "It had 3 of its 3 ligands already. For this product no atom was tried with its neighbours' ligands, which could cost less.", "atoms_tried": 4, "largest_move_of_the_rest_Å": 1.51, "doubts": ["Some of these results are doubtful; see the notes after them."], "notes_on_the_results": {"doubts": ["It has little or no gap in r²SCAN+rVV10, and the mesh was chosen for a slab with one."]}}, {"leaves_as": "GeCl₂(g)", "its_unpaired_electrons_in_r²SCAN+rVV10": 0, "energy_eV": {"r²SCAN+rVV10": 0.44, "RPBE": -0.96, "rev-vdW-DF2": 0.23, "HSE06": -0.27}, "methods_on_the_sign": "they disagree, though the two with dispersion agree", "bonds_cut": {"Ge–Ge": 1, "Ge–Cl": 1}, "net_bonds_gained_by_the_rest": {"Ge–Cl": 1}, "its_ligands": "It had 2 of its 2 ligands already.", "atoms_tried": 8, "largest_move_of_the_rest_Å": 2.27}, {"leaves_as": "GeCl₄(g)", "its_unpaired_electrons_in_r²SCAN+rVV10": 0, "energy_eV": {"r²SCAN+rVV10": 0.18, "RPBE": -1.8, "rev-vdW-DF2": -0.08, "HSE06": -0.84}, "methods_on_the_sign": "they disagree", "bonds_cut": {"Ge–Ge": 1, "Ge–Cl": 1}, "net_bonds_gained_by_the_rest": {"Ge–Cl": 1}, "its_ligands": "It had 3 of its 4 ligands, and took 1 from other atoms.", "atoms_tried": 8, "largest_move_of_the_rest_Å": 2.33}], "from_the_starting_surface": [{"leaves_as": "Ge(g)", "its_unpaired_electrons_in_r²SCAN+rVV10": 2, "energy_eV": {"r²SCAN+rVV10": 4.41, "RPBE": 3.93, "rev-vdW-DF2": 4.42, "HSE06": 4.14}, "methods_on_the_sign": "they agree", "bonds_cut": {"Ge–Ge": 4}, "atoms_tried": 5, "largest_move_of_the_rest_Å": 0.51}]}, "the_modified_layer": {"about": "All in r²SCAN+rVV10, as means over each group. For the surface's own atoms, two numbers are the values before and after the modification. Bonds are judged by distance. A back bond joins two of the starting surface's atoms, other than H and terminal groups, and counts as broken once it's 25% longer or another atom has gone into it. ICOHP (more negative for a stronger covalent bond, and not a bond energy) and the bond order ICOBI come from our DFT code's own, still provisional projection, and compare only between bonds of the same elements. Bader's charges are left out where their basins are in doubt. Löwdin's depend on the projection, and show only trends.", "added_atoms": [{"atoms": "24 Cl, bonded to 1 Ge", "height_over_those_Å": 1.12, "Bader_charge_e": -0.52, "Löwdin_charge_e": -0.2, "Cl–Ge": {"length_Å": 2.162, "range_Å": [2.13, 2.22], "ICOHP_eV": -6.23, "ICOBI": 0.85}}], "lowest_and_highest_added_atom_over_the_starting_top_Å": [-2.66, 4.88], "mean_distance_to_the_nearest_like_added_atom_Å": {"Cl": 3.3}, "the_surface's_atoms": [{"atoms": "9 Ge, bonded to 1 Cl of the added atoms", "rise_Å": -0.17, "Bader_charge_e": [0.01, 0.49], "change_of_Löwdin_charge_e": 0.31, "back_bonds_an_atom": {"before": 3.7, "kept": 3.0, "broken": 0.7}, "kept_back_bonds": {"to": "Ge", "length_Å": [2.489, 2.475], "ICOHP_eV": [-4.85, -5.02], "ICOBI": [0.865, 0.839]}}, {"atoms": "1 lifted Ge, bonded to 1 Cl of the added atoms", "rise_Å": 2.58, "Bader_charge_e": [0.02, 0.58], "change_of_Löwdin_charge_e": 0.24, "back_bonds_an_atom": {"before": 4.0, "kept": 3.0, "broken": 1.0}, "kept_back_bonds": {"to": "Ge", "length_Å": [2.496, 2.571], "ICOHP_eV": [-4.92, -4.37], "ICOBI": [0.872, 0.742]}}, {"atoms": "1 Ge, bonded to 2 Cl of the added atoms", "rise_Å": 1.24, "Bader_charge_e": [0.14, 0.97], "change_of_Löwdin_charge_e": 0.4, "back_bonds_an_atom": {"before": 4.0, "kept": 2.0, "broken": 2.0}, "kept_back_bonds": {"to": "Ge", "length_Å": [2.632, 2.48], "ICOHP_eV": [-3.6, -4.98], "ICOBI": [0.765, 0.777]}}, {"atoms": "2 Ge, bonded to 3 Cl of the added atoms", "rise_Å": 1.31, "Bader_charge_e": [0.14, 1.43], "change_of_Löwdin_charge_e": 0.67, "back_bonds_an_atom": {"before": 4.0, "kept": 1.0, "broken": 3.0}, "kept_back_bonds": {"to": "Ge", "length_Å": [2.633, 2.527], "ICOHP_eV": [-3.6, -4.69], "ICOBI": [0.765, 0.775]}}, {"atoms": "2 lifted Ge, bonded to 3 Cl of the added atoms", "rise_Å": 4.66, "Bader_charge_e": [-0.06, 1.5], "change_of_Löwdin_charge_e": 0.78, "back_bonds_an_atom": {"before": 4.0, "kept": 1.0, "broken": 3.0}, "kept_back_bonds": {"to": "Ge", "length_Å": [2.568, 2.529], "ICOHP_eV": [-4.27, -4.58], "ICOBI": [0.813, 0.72]}}], "broken_back_bonds_in_the_cell": 14}, "levels_eV": {"about": "The edges are the highest filled and lowest empty levels on the mesh, from the vacuum over the top face. The whole slab's are often states of its untreated back, so the upper half's take only levels with a third or more of their weight above about the starting slab's middle, and can jump by 1 eV or more as a level crosses that share. They are a thin slab's, which may be surface states, and aren't the bulk's ionisation energy or electron affinity.", "edges": {"r²SCAN+rVV10": {"before": {"whole_slab": [-4.66, -4.32], "upper_half": [-4.66, -4.32]}, "after": {"whole_slab": [-6.53, -6.17], "upper_half": [-6.53, -6.17]}}, "HSE06": {"before": {"whole_slab": [-4.73, -4.1], "upper_half": [-4.73, -4.1]}, "after": {"whole_slab": [-6.75, -6.09], "upper_half": [-6.75, -6.09]}}}, "rise_of_the_vacuum_level_over_the_held_atoms'_potential": {"r²SCAN+rVV10": 1.68, "RPBE": 1.72, "rev-vdW-DF2": 1.72, "HSE06": 1.83}}, "other_structures": {"others_that_r²SCAN+rVV10_relaxed_to_within_0.01_to_0.2_eV_a_cell": 2, "some_with_other_sites_or_bonds (which needn't be the next lowest)": [{"r²SCAN+rVV10_energy_above_this_one_eV_a_cell": 0.13, "added_atoms": "24 Cl bonded to 1 Ge. Broken bonds of the surface's own: 15. New ones: 3."}]}, "structure": {"about": "Relaxed in r²SCAN+rVV10, in Cartesian Å, and without its 36 deepest atoms.", "cell": [[13.856, 0.0, 0.0], [-6.928, 12.0, 0.0], [0.0, 0.0, 30.0]], "added": ["Cl -2.89 6.08 17.09", "Cl -0.45 3.45 16.30", "Cl 10.57 1.61 16.14", "Cl 13.69 0.10 16.06", "Cl -1.47 8.93 15.77", "Cl -4.90 8.55 15.76", "Cl 4.19 3.34 15.05", "Cl 1.58 10.68 14.85", "Cl 3.94 8.31 14.61", "Cl 3.41 0.18 14.55", "Cl 9.47 4.64 14.02", "Cl -1.05 5.15 13.52", "Cl 4.53 11.34 13.50", "Cl 1.26 2.64 13.46", "Cl 0.76 7.92 13.14", "Cl 8.78 1.66 13.07", "Cl -6.05 10.60 13.05", "Cl 7.12 7.37 12.95", "Cl 6.40 3.95 12.87", "Cl 3.35 5.62 12.83", "Cl -0.77 11.82 12.77", "Cl -2.99 9.38 12.76", "Cl 0.39 4.21 10.59", "Cl 12.53 1.70 9.54"], "others": ["Ge -3.05 7.52 15.52", "Ge 12.55 1.76 15.33", "Ge 3.36 2.06 13.55", "Ge 2.43 9.29 13.46", "Ge -2.98 6.17 13.44", "Ge 12.29 1.28 12.81", "Ge 6.94 11.79 11.44", "Ge 10.21 1.90 11.44", "Ge 3.13 9.73 11.07", "Ge 3.61 1.99 11.05", "Ge -3.06 6.28 10.97", "Ge 6.95 7.88 10.85", "Ge 7.04 3.97 10.81", "Ge -0.08 11.78 10.71", "Ge -3.48 9.98 10.71", "Ge 3.46 5.96 10.70", "Ge 5.60 9.92 10.34", "Ge 9.53 4.09 10.32", "Ge 2.24 0.07 10.27", "Ge 2.33 11.91 10.23", "Ge 1.91 7.76 10.05", "Ge -0.72 7.23 10.03", "Ge 9.25 7.96 10.01", "Ge 5.85 1.92 10.00", "Ge 5.80 5.94 9.97", "Ge 2.48 3.90 9.97", "Ge -1.22 9.74 9.84", "Ge 5.75 10.01 7.79", "Ge 9.30 4.00 7.78", "Ge -4.63 12.00 7.75", "Ge -1.07 6.18 7.73", "Ge 2.31 11.97 7.72", "Ge 2.30 7.98 7.62", "Ge 9.24 7.99 7.58", "Ge 5.78 2.02 7.58", "Ge 5.79 6.02 7.56", "Ge 2.33 3.97 7.55", "Ge -1.18 10.04 7.47", "Ge 12.68 2.02 7.34", "Ge -2.29 4.14 6.86", "Ge 8.06 10.01 6.85", "Ge 8.13 2.00 6.85", "Ge 4.63 8.04 6.82", "Ge 8.11 5.96 6.81", "Ge 1.17 9.99 6.79", "Ge 4.58 0.05 6.79", "Ge 4.58 11.95 6.79", "Ge 1.19 1.96 6.78", "Ge 1.17 6.00 6.77", "Ge 4.64 4.01 6.77", "Ge -2.32 8.02 6.74"]}, "beyond_DFT": {"method": "The RPA is exact exchange and the random-phase approximation's correlation on PBEsol's orbitals, in our DFT code, as single points without spin on the r²SCAN+rVV10 structures, and rSE adds renormalised single excitations. The slabs have one shifted k-point, or 2×2 where that needed a large correction, and 10 Å or more of vacuum, and the response a cutoff of 200 eV, with our DFT code's own corrections for the mesh and that cutoff. A 2×2 mesh moved three such energies by at most 2%, and six with large corrections by 1 to 22% (about 0.02 eV at most). 400 eV moved three on Si(100) by about 1%. These values haven't been checked against measurements.", "k_mesh": "1×1", "reaction": "1/2 Cl₂(g) → Cl(surface)", "mean_from_the_starting_surface_eV": {"RPA": -1.52, "RPA+rSE": -1.65}}, "run_times": ["r²SCAN+rVV10 relaxation of the starting surface in our DFT code, with other functionals' single points (87 atoms): 3,707 s on 16 vCPUs (Intel Xeon Platinum 8375C).", "r²SCAN+rVV10 relaxations of a gas in our DFT code, with other functionals' single points, 8 runs (1 to 5 atoms): 29 to 517 s each on 8 vCPUs (AMD EPYC).", "relaxations with the treatment undone, on the learned potential PET-MAD-S (1.6): 42 s on 16 vCPUs (AMD EPYC 9755).", "r²SCAN+rVV10 relaxations of the surfaces that products leave behind, in our DFT code, with other functionals' single points, 2 runs (86 to 107 atoms): 8,936 to 19,484 s each on 32 vCPUs (AMD EPYC 9755, Intel Xeon Platinum 8259CL).", "HSE06 single points in our DFT code, from r²SCAN+rVV10's states, 2 runs (87 to 107 atoms): 128 to 292 s each on one H100.", "basin hopping on the learned potentials PET-MAD-XS and PET-MAD-S (1.6), 3 runs (111 atoms): 2,171 to 2,552 s each on 16 vCPUs (AMD EPYC, Intel Xeon).", "random changes to structures, with no calculation, 2 runs: 6 to 8 s each on 4 vCPUs (AMD EPYC, Intel Xeon).", "relaxations with a learned potential, and not DFT, 4 runs (111 atoms): 1 to 31 s each on one shared H100.", "r²SCAN+rVV10 relaxations of a coverage's candidates in our DFT code, with other functionals' single points (111 atoms): 15,002 s on 16 vCPUs (AMD EPYC 9755).", "the RPA on PBEsol's orbitals, in our DFT code, 3 runs (2 to 111 atoms): 15 to 141 s each on one H100."]}